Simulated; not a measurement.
{"step": "RuO(hfac)* → Ru(hfac)* + O*", "abbreviations": {"hfac": "hexafluoroacetylacetonate, C5HO2F6"}, "face": "Ru(0001)", "about": "Part of a network of reactions for the thermal atomic layer deposition of Ru on itself. The slab was cut from the crystal at rev-vdW-DF2's lattice (a = 2.711, c = 4.276 Å), and is 6.4 Å thick, with its lowest 50% of atoms held. In rev-vdW-DF2's tests of this slab with Cl, CO and an adatom, a finer k-mesh than the energies' moved an energy of adsorption by up to 0.01 eV (0.5%), a wider cell (where the site was the same) by 0.01 eV (0.6%), and more held layers by 0.07 eV (3.3%), where the percentages are of those energies' mean size.", "method": "Plane-wave PAW DFT in our DFT code. rev-vdW-DF2 made the structures and vibrations, from starts that learned potentials proposed, and r²SCAN+rVV10, optB88-vdW and RPBE are single points on those structures. optB88-vdW is close kin to rev-vdW-DF2, so their agreement shows little, and RPBE has no dispersion, so it binds large fragments too weakly. A star marks what is adsorbed. Each fragment is alone in its cell on a clean face, where a film that grows is crowded and rough. Energies are electronic, with no zero-point energy unless they say so. The slab is Ru100, with its lowest 50 atoms held, in a cell of 1.59 nm² by 25 Å, with a dipole correction. Its k-mesh is 2×2 shifted for structures and 3×3 shifted for energies, which are extrapolated from a Gaussian smearing of 0.2 eV. Each energy had a search for lower electronic states. rev-vdW-DF2's also tested for a magnet, and the other methods have spin only where it found one. Wavenumbers are with the slab held still, so by the reduced mass the stretch of a bond to one of its atoms is too low, by up to about half where that atom is much the lighter. Reactants and products are each at their lowest found, and apart, from runs that aren't among those timed here. Atoms count as bonded within 1.22 times the sum of their covalent radii plus 0.1 Å, and hollows of different stacking aren't told apart.", "search": "The learned potential PET-MAD began 18 scans and 40 guesses with the bonds half made, and refined the lowest, which it also tried at 24 other places. Another learned potential climbed from 32 copies of the lowest tops. DFT tried 4 of the lowest paths, and a lower one may exist. Moves between sites and conformers are taken to be faster than the step. One calculator jumped between all these structures, which is the likely cause of any warning on its trajectory's energy.", "known_errors": ["Against 15 barriers of small molecules on Ru, Rh, Ir and NiAl, derived from measurements (three are those of functionals that match molecular beams, one of them RPBE), the mean absolute error was 0.41 eV (46% of the mean size) in rev-vdW-DF2, 0.50 (55%) in r²SCAN+rVV10, 0.35 (39%) in optB88-vdW and 0.16 (18%) in RPBE. On average rev-vdW-DF2 put the 7 from the gas 0.56 eV (77%) too low, the 5 splittings on the surface 0.29 eV (31%) too low and the 3 recombinations 0.28 eV (22%) too high. In rev-vdW-DF2, 29 differences between them of over 0.2 eV (0.87 on average) were 58% off, and 86% had the right sign. So rev-vdW-DF2 missed our pass mark (0.2 eV and 25%, with differences under 50% off and 85% right in sign). RPBE met it. Trends between faces are barely tested. No measured case had a halogen, a precursor or a large ligand, or was on Mo or a silicide.", "In all 26 whole reactions that were checked against tabulated enthalpies (of metal halides, carbonyls and RuO₄), all four methods put the way from the gaseous precursor to the film too far uphill, by a mean 1.6 to 1.9 eV a molecule (47% to 57% of the mean size). Their spread doesn't show this error, and how it's shared among the steps is unknown.", "A random 162 steps were searched again on PET-MAD alone, about three times as hard and from another seed. In rev-vdW-DF2 its top was over 0.1 eV lower (about 14% of a typical barrier) in 24, and that much higher in 11. Only 10 of the lower ones were converged saddles that lead to the products, and those were at most 0.5 eV lower.", "As a test of the program alone, VASP made r²SCAN+rVV10 single points on the same structures for 1099 steps of smaller fragments without spin. Its barriers differed from our DFT code's by a mean 0.004 eV (0.6% of their mean size), and by at most 0.03."], "outcome": "The top is a saddle that was converged on DFT's forces, with a negative curvature along its mode. DFT relaxations from its two sides gave the structures before and after it. Those could stop at 0.05 eV/Å, so either may be a shelf and no true minimum.", "top_above_the_reactants_eV": {"rev-vdW-DF2": 0.46, "r²SCAN+rVV10": 0.41, "optB88-vdW": 0.47, "RPBE": 0.5, "range": "0.09 eV, 20% of their mean size (0.06 eV without RPBE)"}, "reaction_energy_eV": {"rev-vdW-DF2": -0.25, "r²SCAN+rVV10": -0.39, "optB88-vdW": -0.27, "RPBE": -0.23, "range": "0.16 eV, 56% of their mean size (0.14 eV without RPBE)", "signs": "agree"}, "rates": {"about": "By transition-state theory, at kT/h over the highest in free energy of the top and the two sides, with no tunnelling, diffusion or count of equivalent paths. Where two fragments meet, a constant is per site, and is to be multiplied by both coverages. The adsorbate's atoms vibrate harmonically on a rigid slab, with imaginary modes and those under 50 cm⁻¹ raised to that, which understates the entropy of what is loosely bound.", "°C": [200, 300, 400], "forward": {"rev-vdW-DF2_zero_point_change_to_the_top_eV": -0.02, "rev-vdW-DF2_prefactor_over_the_top_at_300_°C_per_s": "3.7e+12", "log10_rate_constant_per_s": {"rev-vdW-DF2": [7.8, 8.7, 9.3], "r²SCAN+rVV10": [8.4, 9.1, 9.6], "optB88-vdW": [7.8, 8.6, 9.2], "RPBE": [7.4, 8.3, 9.0], "range": [1.0, 0.8, 0.6], "range_without_RPBE": [0.6, 0.5, 0.4]}}, "backward": {"rev-vdW-DF2_zero_point_change_to_the_top_eV": -0.04, "rev-vdW-DF2_prefactor_over_the_top_at_300_°C_per_s": "6.6e+12", "log10_rate_constant_per_s": {"rev-vdW-DF2": [5.6, 6.9, 7.8], "r²SCAN+rVV10": [4.6, 6.1, 7.1], "optB88-vdW": [5.3, 6.6, 7.6], "RPBE": [5.4, 6.7, 7.6], "range": [1.0, 0.8, 0.7], "range_without_RPBE": [1.0, 0.8, 0.7]}}}, "in_rev-vdW-DF2": {"apart": {"RuO(hfac)*": "Ru to 3 Ru; O to 2 Ru (×2); C to 1 Ru (×2); C to 2 Ru", "Ru(hfac)*": "Ru to 3 Ru; C to 1 Ru (×3); O to 1 Ru", "O*": "O to 3 Ru"}, "along_the_path": {"before": {"eV_against_the_top_on_the_structures_mesh": -0.42, "parting_Ru1–O2_Å": 1.96, "bonded": "Ru to 3 Ru; O to 2 Ru (×2); C to 1 Ru (×2); C to 2 Ru"}, "top": {"eV_against_the_top_on_the_structures_mesh": 0.0, "parting_Ru1–O2_Å": 2.98, "bonded": "Ru to 3 Ru; O to 3 Ru; C to 1 Ru (×2); C to 2 Ru; O to 2 Ru"}, "after": {"eV_against_the_top_on_the_structures_mesh": -0.12, "parting_Ru1–O2_Å": 3.29, "bonded": "Ru to 4 Ru; O to 3 Ru; C to 1 Ru (×2); C to 2 Ru; O to 2 Ru"}}, "at_the_top": {"bonds_to_the_slab_Å": {"Ru1–Ru(s)": [2.26, 2.47, 2.55], "O2–Ru(s)": [1.97, 2.0, 2.02], "C4–Ru(s)": [2.23], "C5–Ru(s)": [2.43, 2.47], "C7–Ru(s)": [2.1], "O8–Ru(s)": [2.23, 2.29]}, "own_bonds_Å": {"Ru1–O3": 1.93, "O3–C4": 1.36, "C4–C5": 1.46, "C5–C7": 1.47, "C7–O8": 1.38, "C7–C9": 1.52, "C9–F10": 1.35, "C9–F11": 1.36, "C9–F12": 1.38, "C4–C13": 1.53, "C13–F14": 1.37, "C13–F15": 1.35, "C13–F16": 1.35}, "bader_charge_e": -1.82, "bader_charges_e": {"Ru1": 0.44, "O2": -0.86, "O3": -0.97, "C4": 0.5, "C5": -0.14, "C7": 0.46, "O8": -0.96, "C9": 1.71, "F10": -0.61, "F11": -0.64, "F12": -0.64, "C13": 1.72, "F14": -0.65, "F15": -0.64, "F16": -0.61}, "work_function_eV": {"clean": 5.29, "with_it": 5.41}, "d_band_centre_of_the_bonded_atoms_when_clean_eV": -1.46, "largest_move_of_a_slab_atom_Å": 0.2, "wavenumbers_cm-1": "55i 40 56 59 67 76 79 107 118 160 173 200 212 234 257 301 316 352 359 363 373 381 438 458 468 507 519 544 572 603 636 675 719 750 776 873 959 974 1026 1041 1076 1092 1141 1161 1202 1206 1341 2965", "structure_Å": "Ru1 0.00 0.00 1.78; O2 1.18 2.68 1.23; O3 -0.32 -1.52 2.93; C4 -0.42 -2.74 2.34; C5 -1.76 -3.25 2.04; H6 -1.93 -4.30 2.32; C7 -2.99 -2.45 2.01; O8 -2.97 -1.07 1.85; C9 -4.08 -2.90 2.96; F10 -3.91 -2.40 4.19; F11 -4.14 -4.25 3.07; F12 -5.33 -2.49 2.55; C13 0.50 -3.69 3.12; F14 0.47 -4.98 2.66; F15 1.78 -3.28 3.09; F16 0.13 -3.76 4.42; Ru(s) -1.72 -0.53 0.08; Ru(s) 1.28 -0.63 0.04; Ru(s) -0.30 1.90 0.11; Ru(s) 1.12 4.26 0.06; Ru(s) 2.56 1.79 0.08; Ru(s) -0.23 -2.89 0.13; Ru(s) -2.98 -2.93 -0.04; Ru(s) -4.27 -0.53 0.04"}}, "notes": ["Whatever has over nine atoms other than H is in a wider cell than the rest. Each energy is taken against its own cell's clean slab."], "run_times": ["a search for a fragment's poses with the learned potential PET-MAD (116 atoms): 924 s on 16 vCPUs (Intel Xeon).", "a search for a step's saddles with the learned potential PET-MAD (116 atoms): 1,605 s on 16 vCPUs (AMD EPYC).", "rev-vdW-DF2 search for a saddle and its ends in our DFT code, with the learned potential PET-MAD choosing the steps, 2 runs (116 atoms): 3,185 to 3,605 s each on 16 vCPUs (AMD EPYC, Intel Xeon).", "rev-vdW-DF2 relaxation of a slab in our DFT code (100 atoms): 82 s on 16 vCPUs (AMD EPYC).", "rev-vdW-DF2 single point on a slab in our DFT code, with a search for lower electronic states, 3 runs (100 to 116 atoms): 47 to 1,236 s each on 16 vCPUs (AMD EPYC, Intel Xeon).", "r²SCAN+rVV10 single point on a slab in our DFT code, with a search for lower electronic states, 2 runs (100 to 116 atoms): 266 to 314 s each on 16 vCPUs (AMD EPYC).", "optB88-vdW single point on a slab in our DFT code, with a search for lower electronic states, 2 runs (100 to 116 atoms): 78 to 178 s each on 16 vCPUs (AMD EPYC).", "RPBE single point on a slab in our DFT code, with a search for lower electronic states, 2 runs (100 to 116 atoms): 54 to 179 s each on 16 vCPUs (AMD EPYC, Intel Xeon).", "searches for saddles and their ends with a learned potential, and not DFT (116 atoms): 19 s on one shared H100.", "rev-vdW-DF2 force constants of an adsorbate by finite differences in our DFT code, 3 runs (116 atoms): 995 to 3,710 s each on 16 vCPUs (AMD EPYC, Intel Xeon)."]}